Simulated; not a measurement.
{"formula": "KCaP3O9", "space_group": "P-6c2", "property": "phonon spectrum", "method": {"name": "harmonic phonons by finite displacements in r²SCAN", "program": "The DFT code for the forces and phonopy 4.13 for the interpolation, with our own scripts for the force constants and sums", "known_error": "In our tests of r²SCAN on insulators without moments, the highest optical frequency at Γ, without any longitudinal shift, was typically 1.3% from the measured one (91 crystals) and the entropy at 298 K 1.2% (62), with nine in ten within about 6 and 4%, but one soft polar mode was 30% too low."}, "notes": ["The force constants are from frozen waves at 4 distinct wavevectors, on a superlattice that is at least 13 Å across.", "The LO–TO splitting is from Born charges and ε∞ found by perturbation theory with r²SCAN.", "The sums over the modes are given whether or not the crystal survives to each temperature, and leave out anharmonicity and thermal expansion.", "An instability between the calculated wavevectors could be missed, as could a weak one to a uniform strain.", "The Debye temperature is that of a Debye spectrum with the same mean frequency, and can lie far from the usual one, which rests on the sound waves.", "The dispersion's lines are in the reciprocal axes of the conventional cell, and run from Γ up to the wave that doubles the primitive cell. A point with * is interpolated, which is least sure for the lowest branches, and can make a real mode imaginary. At ζ = 0 the longitudinal modes have their shift for that direction.", "The remaining notes are on the crystal's structure and ground state.", "The gap in r²SCAN is typically 20 to 30% too narrow, by our tests."], "caution": "Some of these results are doubtful; see the notes after them.", "structure": {"cell": {"a": 6.813, "c": 10.429}, "sites": [["K", "2a", 0, 0, 0], ["Ca", "2c", "1/3", "2/3", 0], ["P", "6k", 0.4352, 0.0641, 0.25], ["O", "6k", 0.4402, 0.3016, 0.25], ["O", "12l", 0.0541, 0.3845, 0.1275]], "relaxed_in": "r²SCAN", "starting_structure": "a measured one from the Crystallography Open Database"}, "values": {"has_imaginary_modes": null, "highest_frequency_cm-1": 1336, "optical_frequencies_at_gamma_cm-1": [66, 66, 75, 78, 88, 88, 101, 101, 103, 104, 104, 108, 123, 123, 130, 130, 140, 140, 142, 148, 173, 217, 217, 229, 229, 233, 282, 303, 303, 307, 307, 328, 340, 346, 347, 360, 360, 365, 365, 365, 365, 371, 371, 474, 474, 480, 480, 483, 489, 489, 492, 494, 494, 529, 538, 602, 602, 640, 644, 755, 755, 757, 757, 920, 920, 1030, 1030, 1033, 1033, 1102, 1102, 1105, 1105, 1168, 1172, 1237, 1237, 1243, 1243, 1244, 1336], "frequencies_at_zone_boundary_cm-1": {"M": [5, 19, 47, 61, 62, 78, 79, 88, 88, 100, 107, 107, 107, 109, 121, 122, 123, 127, 128, 140, 140, 149, 154, 157, 217, 220, 227, 233, 242, 243, 292, 294, 305, 307, 320, 327, 340, 359, 363, 367, 368, 369, 373, 375, 378, 390, 472, 473, 475, 476, 479, 483, 498, 500, 521, 523, 525, 540, 602, 603, 641, 643, 757, 759, 764, 772, 920, 920, 1039, 1040, 1052, 1085, 1096, 1101, 1106, 1148, 1173, 1174, 1238, 1240, 1241, 1246, 1262, 1300], "L": [33, 33, 59, 59, 75, 75, 84, 84, 98, 98, 108, 108, 111, 111, 118, 118, 120, 120, 136, 136, 140, 140, 150, 150, 218, 218, 231, 231, 248, 248, 292, 292, 304, 304, 324, 324, 349, 349, 365, 365, 368, 368, 372, 372, 384, 384, 473, 473, 477, 477, 479, 479, 499, 499, 521, 521, 535, 535, 603, 603, 642, 642, 759, 759, 767, 767, 920, 920, 1039, 1039, 1072, 1072, 1101, 1101, 1108, 1108, 1173, 1173, 1243, 1243, 1252, 1252, 1280, 1280], "A": [51, 51, 51, 51, 80, 80, 83, 83, 83, 83, 92, 92, 101, 101, 121, 121, 121, 121, 136, 136, 136, 136, 167, 167, 222, 222, 222, 222, 281, 281, 305, 305, 305, 305, 343, 343, 345, 345, 361, 361, 361, 361, 370, 370, 370, 370, 476, 476, 476, 476, 488, 488, 492, 492, 492, 492, 535, 535, 602, 602, 642, 642, 756, 756, 756, 756, 920, 920, 1031, 1031, 1031, 1031, 1103, 1103, 1103, 1103, 1170, 1170, 1240, 1240, 1240, 1240, 1335, 1335]}, "dispersion_cm-1": {"(ζ, 0, 0)": {"ζ = 0": [0, 0, 0, 66, 66, 75, 78, 88, 88, 101, 101, 103, 104, 104, 108, 123, 123, 130, 140, 140, 142, 142, 148, 173, 217, 217, 229, 233, 248, 282, 303, 303, 307, 310, 328, 340, 346, 347, 360, 360, 365, 365, 365, 365, 371, 382, 474, 474, 480, 480, 483, 489, 492, 493, 494, 524, 529, 538, 602, 602, 640, 644, 755, 755, 757, 781, 920, 920, 1030, 1031, 1033, 1083, 1102, 1104, 1105, 1160, 1168, 1172, 1237, 1237, 1243, 1243, 1244, 1336], "ζ = 1/4*": [32, 43, 50, 54, 60, 70, 77, 89, 90, 99, 100, 101, 110, 110, 116, 118, 127, 128, 130, 133, 139, 144, 148, 167, 216, 219, 229, 234, 248, 260, 297, 298, 305, 307, 324, 335, 340, 354, 362, 366, 366, 368, 369, 372, 374, 385, 473, 475, 478, 479, 481, 483, 495, 495, 512, 524, 527, 539, 602, 603, 639, 641, 756, 757, 761, 777, 920, 920, 1035, 1035, 1044, 1083, 1100, 1102, 1105, 1154, 1171, 1174, 1237, 1239, 1243, 1245, 1251, 1319], "ζ = 1/2": [5, 19, 47, 61, 62, 78, 79, 88, 88, 100, 107, 107, 107, 109, 121, 122, 123, 127, 128, 140, 140, 149, 154, 157, 217, 220, 227, 233, 242, 243, 292, 294, 305, 307, 320, 327, 340, 359, 363, 367, 368, 369, 373, 375, 378, 390, 472, 473, 475, 476, 479, 483, 498, 500, 521, 523, 525, 540, 602, 603, 641, 643, 757, 759, 764, 772, 920, 920, 1039, 1040, 1052, 1085, 1096, 1101, 1106, 1148, 1173, 1174, 1238, 1240, 1241, 1246, 1262, 1300]}, "(ζ, ζ, 0)": {"ζ = 0": [0, 0, 0, 66, 66, 75, 78, 88, 88, 101, 101, 103, 104, 104, 108, 123, 123, 130, 140, 140, 142, 142, 148, 173, 217, 217, 229, 233, 248, 282, 303, 303, 307, 310, 328, 340, 346, 347, 360, 360, 365, 365, 365, 365, 371, 382, 474, 474, 480, 480, 483, 489, 492, 493, 494, 524, 529, 538, 602, 602, 640, 644, 755, 755, 757, 781, 920, 920, 1030, 1031, 1033, 1083, 1102, 1104, 1105, 1160, 1168, 1172, 1237, 1237, 1243, 1243, 1244, 1336], "ζ = 1/3*": [10, 41, 47, 55, 64, 65, 78, 80, 99, 101, 105, 110, 114, 114, 120, 123, 125, 126, 132, 136, 137, 146, 155, 159, 212, 218, 228, 234, 235, 254, 292, 293, 298, 308, 314, 329, 340, 362, 364, 364, 366, 372, 374, 379, 379, 386, 470, 472, 474, 475, 480, 485, 501, 510, 514, 520, 524, 541, 602, 603, 642, 644, 753, 759, 765, 774, 917, 923, 1037, 1050, 1062, 1073, 1097, 1100, 1109, 1145, 1170, 1175, 1237, 1239, 1241, 1256, 1258, 1296], "ζ = 1/2": [5, 19, 47, 61, 62, 78, 79, 88, 88, 100, 107, 107, 107, 109, 121, 122, 123, 127, 128, 140, 140, 149, 154, 157, 217, 220, 227, 233, 242, 243, 292, 294, 305, 307, 320, 327, 340, 359, 363, 367, 368, 369, 373, 375, 378, 390, 472, 473, 475, 476, 479, 483, 498, 500, 521, 523, 525, 540, 602, 603, 641, 643, 757, 759, 764, 772, 920, 920, 1039, 1040, 1052, 1085, 1096, 1101, 1106, 1148, 1173, 1174, 1238, 1240, 1241, 1246, 1262, 1300]}, "(0, 0, ζ)": {"ζ = 0": [0, 0, 0, 66, 66, 75, 78, 88, 88, 101, 101, 103, 104, 104, 116, 123, 123, 130, 130, 140, 140, 142, 148, 173, 217, 217, 229, 229, 275, 282, 303, 303, 307, 307, 340, 346, 346, 347, 360, 360, 365, 365, 365, 365, 371, 371, 474, 474, 480, 480, 483, 489, 489, 492, 494, 494, 533, 538, 602, 602, 640, 644, 755, 755, 757, 757, 920, 920, 1030, 1030, 1033, 1033, 1102, 1102, 1105, 1105, 1168, 1172, 1237, 1237, 1243, 1243, 1334, 1336], "ζ = 1/4*": [24, 24, 44, 68, 68, 80, 83, 83, 83, 88, 88, 100, 111, 116, 116, 121, 123, 123, 130, 130, 140, 140, 160, 172, 218, 218, 227, 227, 278, 282, 304, 304, 306, 306, 341, 345, 345, 347, 360, 360, 363, 363, 368, 368, 371, 371, 475, 475, 479, 479, 485, 490, 490, 490, 493, 493, 534, 537, 602, 602, 641, 643, 756, 756, 757, 757, 920, 920, 1030, 1030, 1033, 1033, 1102, 1102, 1104, 1104, 1168, 1172, 1238, 1238, 1242, 1242, 1335, 1336], "ζ = 1/2": [51, 51, 51, 51, 80, 80, 83, 83, 83, 83, 92, 92, 101, 101, 121, 121, 121, 121, 136, 136, 136, 136, 167, 167, 222, 222, 222, 222, 281, 281, 305, 305, 305, 305, 343, 343, 345, 345, 361, 361, 361, 361, 370, 370, 370, 370, 476, 476, 476, 476, 488, 488, 492, 492, 492, 492, 535, 535, 602, 602, 642, 642, 756, 756, 756, 756, 920, 920, 1031, 1031, 1031, 1031, 1103, 1103, 1103, 1103, 1170, 1170, 1240, 1240, 1240, 1240, 1335, 1335]}}, "density_of_states": {"bin_width_cm-1": 100, "percent_of_modes": [12, 16, 9, 17, 9, 5, 5, 5, 0, 2, 5, 6, 6, 1]}, "mean_frequency_cm-1": 491, "mean_frequency_by_element_cm-1": {"K": 116, "Ca": 230, "P": 637, "O": 513}, "debye_temperature_of_the_mean_frequency_K": 942, "widest_gap_cm-1": 136, "branch_groups": [{"branches": 24, "range_cm-1": [0, 173], "kinetic_energy_percent": {"O": 56, "K": 25, "P": 16}}, {"branches": 6, "range_cm-1": [212, 282], "kinetic_energy_percent": {"Ca": 70, "O": 23}}, {"branches": 16, "range_cm-1": [291, 391], "kinetic_energy_percent": {"O": 87}}, {"branches": 12, "range_cm-1": [470, 541], "kinetic_energy_percent": {"O": 67, "P": 31}}, {"branches": 2, "range_cm-1": [602, 603], "kinetic_energy_percent": {"O": 100}}, {"branches": 2, "range_cm-1": [638, 644], "kinetic_energy_percent": {"P": 58, "O": 42}}, {"branches": 4, "range_cm-1": [753, 781], "kinetic_energy_percent": {"P": 61, "O": 38}}, {"branches": 2, "range_cm-1": [917, 923], "kinetic_energy_percent": {"O": 89, "P": 11}}, {"branches": 4, "range_cm-1": [1030, 1085], "kinetic_energy_percent": {"O": 82, "P": 18}}, {"branches": 4, "range_cm-1": [1096, 1160], "kinetic_energy_percent": {"O": 77, "P": 23}}, {"branches": 2, "range_cm-1": [1168, 1175], "kinetic_energy_percent": {"O": 68, "P": 32}}, {"branches": 6, "range_cm-1": [1237, 1336], "kinetic_energy_percent": {"O": 55, "P": 45}}], "zero_point_energy_meV_per_atom": 91.3, "vibrational_free_energy_meV_per_atom": {"50 K": 91, "100 K": 89, "200 K": 79, "298 K": 62, "600 K": -20, "1000 K": -180}, "vibrational_entropy_J_per_K_mol_atoms": {"50 K": 2.2, "100 K": 6.1, "200 K": 13.2, "298 K": 19.1, "600 K": 32.4, "1000 K": 43.9}, "isochoric_heat_capacity_J_per_K_mol_atoms": {"50 K": 3.8, "100 K": 7.7, "200 K": 13.0, "298 K": 16.3, "600 K": 21.4, "1000 K": 23.4}, "isochoric_specific_heat_at_298_K_J_per_g_K": 0.724, "mean_on_site_force_constant_N_per_m": {"K": 35, "Ca": 147, "P": 1039, "O": 383}, "rms_displacement_along_one_axis_at_298_K_Å": null, "rms_displacement_along_one_axis_at_0_K_Å": null, "rms_displacement_by_axis_at_298_K_Å": null}, "ground_state": {"method": "r²SCAN", "program": "dft", "energy_above_hull_meV_per_atom": 1, "magnetic_order": "none"}, "notes_on_the_results": {"notes": ["The mode of 5 cm⁻¹ at M is within the calculation's noise of zero, and so might be imaginary.", "The optical frequencies at Γ are without the shift of the longitudinal modes, which takes none above the highest.", "The zone's boundary is listed only where a wave doubles the cell. The softest mode there has 91% of its kinetic energy on O. O moves furthest.", "A mode at Γ or on the zone's boundary is too soft, beside the calculation's noise, to be sure of its frequency or that it's real, so the displacements are unsettled and may be far off, and the sums at 50 to 200 K are less sure than the rest."]}, "run_times": {"this_property": ["r²SCAN single point (28 atoms, 48 k-points): 18 s on 4 vCPUs (AMD EPYC).", "r²SCAN single point, 71 runs: from 10 s (28 atoms, 48 k-points) to 33 s (56 atoms, 24 k-points) on 16 vCPUs (AMD EPYC), summing to 26 min.", "r²SCAN DFPT permittivity and Born charges with their ground state (28 atoms, 48 k-points, further k-points of its own for the field's response): 15 s on 16 vCPUs (AMD EPYC).", "phonopy, phonon spectrum and thermal properties from given force constants (28 atoms): 6 s on 4 vCPUs (AMD EPYC).", "phonopy, phonon density of states from given force constants (28 atoms): 4 s on 4 vCPUs (AMD EPYC).", "phonopy, phonon dispersion from given force constants (28 atoms): 2 s on 4 vCPUs (AMD EPYC).", "Together these used 6.9 vCPU-hours."]}}